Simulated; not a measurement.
{"formula": "TeF4", "space_group": "P2_12_12_1", "property": "Bader charges", "method": {"name": "r²SCAN+rVV10, with Bader's analysis of the density", "program": "our DFT code", "known_error": "In our tests on over 100 crystals, our DFT code's and VASP's mean charges of an element differed by 0.01 e in the median, and by about 0.3 e at most, in perchlorates, where our DFT code's match a calculation with all the electrons."}, "notes": ["A Bader charge is not an oxidation state: in a salt it's usually smaller, and in an alloy it also counts how the atoms share the space.", "Our own script averages the atoms' charges, and gives any maximum of the density on a bond between two like atoms of a non-metal or metalloid to those atoms.", "The values leave out spin–orbit coupling.", "The remaining notes are on the crystal's structure and ground state.", "The gap of a halide in r²SCAN+rVV10 is typically 25 to 35% too narrow, by our tests.", "With spin–orbit coupling a gap in r²SCAN+rVV10 is usually too narrow, so it needn't be nearer the real one than the gap without."], "caution": "The crystal's structure or ground state is in some doubt; see the notes after the results.", "values": {"mean_charges_e": {"Te": 2.81, "F": -0.7}, "mean_basin_volumes_Å3": {"Te": 15.0, "F": 13.9}}, "structure": {"cell": {"a": 4.894, "b": 6.445, "c": 8.972}, "sites": [["Te", "4a", 0.1484, -0.0064, 0.3707], ["F", "4a", 0.1215, 0.678, 0.252], ["F", "4a", 0.0098, 0.1161, 0.9389], ["F", "4a", 0.1642, 0.974, 0.6911], ["F", "4a", 0.2112, 0.7451, 0.9259]], "relaxed_in": "r²SCAN+rVV10", "starting_structure": "a measured one from the Crystallography Open Database"}, "ground_state": {"method": "r²SCAN+rVV10", "program": "our DFT code", "energy_above_hull_meV_per_atom": 0, "magnetic_order": "none"}, "notes_on_the_results": {"notes": ["The remaining notes are on the crystal's structure and ground state.", "Its volume ends 12% smaller and its cell's a ends 9% shorter than in the measured structure from which it began. The calculation leaves out thermal and zero-point expansion."]}, "run_times": {"this_property": ["Our DFT code, r²SCAN+rVV10 single point with Bader charges (20 atoms, 144 k-points): 17 s on 16 vCPUs (AMD EPYC)."]}}